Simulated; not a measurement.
{"formula": "CsNaSnF6", "space_group": "P312", "property": "Bader charges", "method": {"name": "r²SCAN, with Bader's analysis of the density", "program": "our DFT code", "known_error": "In our tests on over 100 crystals, our DFT code's and VASP's mean charges of an element differed by 0.01 e in the median, and by about 0.3 e at most, in perchlorates, where our DFT code's match a calculation with all the electrons."}, "notes": ["A Bader charge is not an oxidation state: in a salt it's usually smaller, and in an alloy it also counts how the atoms share the space.", "Our own script averages the atoms' charges, and gives any maximum of the density on a bond between two like atoms of a non-metal or metalloid to those atoms.", "The values leave out spin–orbit coupling.", "The remaining notes are on the crystal's structure and ground state.", "The gap of a halide in r²SCAN is typically 25 to 35% too narrow, by our tests."], "values": {"mean_charges_e": {"Cs": 0.96, "Na": 0.91, "Sn": 2.82, "F": -0.78}, "mean_basin_volumes_Å3": {"Cs": 37.9, "Na": 8.4, "Sn": 9.4, "F": 18.0}}, "structure": {"cell": {"a": 5.815, "c": 6.305}, "sites": [["Cs", "1a", 0, 0, 0], ["Na", "1d", "1/3", "2/3", 0.5], ["Sn", "1f", "2/3", "1/3", 0.5], ["F", "6l", 0.4007, 0.0415, 0.6784]], "relaxed_in": "r²SCAN", "starting_structure": "a calculated one from the Alexandria database"}, "ground_state": {"method": "r²SCAN", "program": "our DFT code", "energy_above_hull_meV_per_atom": 25, "magnetic_order": "none"}, "notes_on_the_results": {"notes": ["The basins leave out 11% of the cell, where the density is under 0.001 electrons per bohr³.", "The remaining notes are on the crystal's structure and ground state.", "The crystal lies 25 meV per atom above another structure of this formula, a measured one (COD 1534509) in space group Pbcn."]}, "run_times": {"this_property": ["Our DFT code, r²SCAN single point with Bader charges (9 atoms, 294 k-points): 15 s on 4 vCPUs (Intel Xeon)."]}}